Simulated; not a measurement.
{"formula": "Ba2Zn4InAl3", "space_group": "P-4m2", "property": "orbital make-up of the electronic states", "method": {"name": "r²SCAN, with Löwdin's projections of the states", "program": "our DFT code", "known_error": "In our tests on 61 crystals, our DFT code and VASP agreed within 0.05 eV on a centre and 1 point on a share nine times in ten, but another choice of orbitals often changes a share by 10 to 60% of itself, and typically moves a centre by 0.1 eV, or by 0.3 for an early metal's d and 0.7 for a metal's p."}, "notes": ["Our DFT code projects the states on free atoms' orbitals, made orthogonal by Löwdin's method, and our own script averages over energy, so counts and shares are approximate.", "A shell's centre is the mean energy of the middle 80% of its filled states, over all its element's atoms, and its marks are the means around their 10% and 90% points. Its count includes its share of the bonds, so a formally empty shell has one too.", "In our tests against measurement (in arXiv:1505.05245 and arXiv:2007.11150), r²SCAN put the d states of Zn and Cd 1.6 to 3.2 eV too high.", "Energies are from the Fermi level, and states are counted down to −17 eV. A shell may have gaps between its marks, so its centre is a mean and needn't be a level. Weight in a distant band can pull a mark far out, and the centre too.", "Densities of states are of both spins, and are converged to about 5%, except beside narrow peaks and in dips. Those at the Fermi level are averaged over about 0.1 eV, so beside a steep edge they take in its tail.", "The rest of the states lies in shells that aren't named, such as most elements' outer s, or in no orbital, as between the atoms. Most metals' empty p shells aren't projected on, so their neighbours' counts and shares take in part of that weight.", "The empty d shell of Ba is projected on for the shares, and not for the counts.", "The d shell of Ba is wide enough to take in part of the neighbours' states, so its weight at the Fermi level can be too high.", "These states are calculated without spin–orbit coupling, which would split Ba 5p and In 5p."], "values": {"filled_shells": {"Ba 5p": {"electrons_per_atom": 6.0, "centre_eV": -13.29, "lower_mark_eV": -13.4, "upper_mark_eV": -12.5}, "Zn 3d": {"electrons_per_atom": 10.0, "centre_eV": -7.29, "lower_mark_eV": -7.5, "upper_mark_eV": -7.1}, "In 5s": {"electrons_per_atom": 1.4, "centre_eV": -5.41, "lower_mark_eV": -8.1, "upper_mark_eV": -2.0}, "In 5p": {"electrons_per_atom": 2.8, "centre_eV": -2.5, "lower_mark_eV": -6.9, "upper_mark_eV": -0.4}, "Al 3p": {"electrons_per_atom": 3.0, "centre_eV": -2.07, "lower_mark_eV": -6.6, "upper_mark_eV": -0.3}}, "states_at_the_fermi_level_per_eV_per_atom": 0.43, "mean_states_per_eV_per_atom_in_ranges_from_the_fermi_level": {"−1.5 to 0 eV": 0.54, "−0.3 to 0 eV": 0.48, "0 to 0.3 eV": 0.41, "0 to 1.5 eV": 0.29}, "shares_at_the_fermi_level_percent": {"Al 3p": 40, "Ba 5d": 31, "In 5p": 10, "In 5s": 1, "Zn 3d": 1, "the rest": 17}, "states_at_the_fermi_level_per_eV_per_atom_of_its_element": {"Ba 5d": 0.68, "Zn 3d": 0.013, "In 5s": 0.052, "In 5p": 0.42, "Al 3p": 0.58}}, "structure": {"cell": {"a": 4.554, "c": 11.197}, "sites": [["Ba", "2g", 0, 0.5, 0.242], ["Zn", "1a", 0, 0, 0], ["Zn", "1b", 0.5, 0.5, 0], ["Zn", "2g", 0, 0.5, 0.6402], ["In", "1c", 0.5, 0.5, 0.5], ["Al", "1d", 0, 0, 0.5], ["Al", "2g", 0, 0.5, 0.88]], "relaxed_in": "r²SCAN", "starting_structure": "a calculated one from the Alexandria database"}, "ground_state": {"method": "r²SCAN", "program": "our DFT code", "energy_above_hull_meV_per_atom": 52, "magnetic_order": "none"}, "notes_on_the_results": {"notes": ["Within 1.5 eV of the Fermi level the density of states, per eV and atom and averaged over about 0.1 eV, is highest (0.71) at −0.60 eV. It stays above half of that from −1.43 to +0.28 eV. Within 1.5 eV of the Fermi level it is lowest (0.18) at +1.25 eV."]}, "run_times": {"this_property": ["Our DFT code, r²SCAN single point with density of states, 2 runs (10 atoms, 256 k-points, 1,350-point k-mesh for the density of states): 25 to 27 s each on 16 vCPUs (AMD EPYC).", "Of these, the runs added for the analysis of the shells (methods run: r²SCAN) used 7.2 vCPU-minutes.", "Of these, the runs added for the analysis of the Fermi level (methods run: r²SCAN) used 6.7 vCPU-minutes.", "A calculation may also rest on runs that weren't added for it."]}}